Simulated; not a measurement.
{"formula": "BaAg2AuZn", "space_group": "Imm2", "property": "Mössbauer parameters", "of": {"nucleus": "197Au"}, "method": {"name": "r²SCAN", "program": "dft", "known_error": "Those of linear gold(I) were 11 to 38% too small, and those of square-planar gold(III) up to 1.9 mm/s off, most of all where the measured one is near zero."}, "notes": ["Spin–orbit coupling is left out, which can move the gradients at and beside Au. In our tests it moved some heavy elements' by next to nothing, and Bi's in Bi₂Se₃ by over half.", "The line was fitted to shifts from −1.47 to +2.45 mm/s, so one outside that range may be further off."], "values": {"sites": {"Au": {"isomer_shift_mm_per_s": null, "quadrupole_splitting_mm_per_s": -1.38, "Vzz_1e21_V_per_m2": -12.9, "asymmetry": 0.28, "Vzz_axis": "along c (towards a neighbouring Ag)"}}}, "structure": {"cell": {"a": 4.575, "b": 4.633, "c": 11.333}, "sites": [["Ba", "2a", 0, 0, 0], ["Ag", "2a", 0, 0, 0.3739], ["Ag", "2b", 0, 0.5, 0.7469], ["Au", "2a", 0, 0, 0.6168], ["Zn", "2b", 0, 0.5, 0.2436]], "relaxed_in": "r²SCAN", "starting_structure": "a calculated one from the Alexandria database"}, "ground_state": {"method": "r²SCAN", "program": "dft", "energy_above_hull_meV_per_atom": 71, "magnetic_order": "none"}, "notes_on_the_results": {"notes": ["The parameters are for atoms at rest. Velocities are for the γ ray of 77.3 keV. The splitting has the sign of eQVzz, for the ground level's tabulated quadrupole moment Q of +547 mb (Stone, IAEA, INDC(NDS)-0833, 2021).", "At Au the isomer shift comes out as +4.92 mm/s.", "By Löwdin's projections in the DFT code, Au's d orbitals hold 9.77 electrons, and dxy + dx²−y² − (dxz + dyz)/2 − dz² is −0.01, with z along the axis of Vzz. These counts move charge from anions to cations, so they compare only between sites with like neighbours, and to about 0.03 electron. A positive imbalance makes Vzz more positive, but uneven p orbitals, which aren't counted, often outweigh it.", "The isomer shift is against a source in Pt, from the density at the nucleus by a straight line that is fitted to the measured shifts of 12 sites. It misses those by nearly a fifth of their range, so the shift isn't given as a value."]}, "run_times": {"this_property": ["r²SCAN single point with electric field gradients (5 atoms, 3,600 k-points): 2.6 min on 4 vCPUs (Intel Xeon).", "r²SCAN single point with electric field gradients on a coarser k-mesh as a check (5 atoms, 1,600 k-points): 28 s on 4 vCPUs (Intel Xeon).", "r²SCAN single point (5 atoms, 864 k-points): 66 s on 4 vCPUs (AMD EPYC).", "Together these used 17 vCPU-minutes."]}}